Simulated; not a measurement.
{"formula": "Ru2TiGe", "space_group": "Fm-3m", "property": "relaxed structure and ground state", "method": {"name": "SCAN", "program": "VASP 6.6.1", "in_general": "The crystal is relaxed with density functional theory in VASP, a plane-wave PAW code, using SCAN, a meta-GGA functional, with spin. DFT starts from a learned potential's guess (PET-MAD or PET-OMat) where that lies near the starting structure, and from the starting structure too where the guess goes far. A few collinear magnetic orders are tried wherever a moment survives, and the relaxation keeps the starting symmetry unless such an order lowers it. All this is at 0 K, for perfectly ordered crystals, without zero-point energy, spin–orbit coupling, a Hubbard U or long-range dispersion forces. VASP gives the energies, forces and stresses, and our own optimiser moves the atoms and the cell, with the stress corrected for the finite cutoff."}, "values": {"volume_Å3_per_atom": 13.61, "density_g_per_cm3": 9.84, "formation_energy_eV_per_atom": -0.855, "band_gap_eV": 0.16, "least_direct_gap_eV": 0.53, "magnetic_order": "none"}, "structure": {"cell": {"a": 6.017}, "sites": [["Ru", "8c", 0.25, 0.25, 0.25], ["Ti", "4a", 0, 0, 0], ["Ge", "4b", 0.5, 0.5, 0.5]], "relaxed_in": "SCAN", "starting_structure": "a calculated one from the Materials Cloud three-dimensional crystals database, as copied in the data set Massive Atomic Diversity", "before_relaxation": {"space_group": "Fm-3m", "cell": {"a": 6.007}, "sites": [["Ru", "8c", 0.25, 0.25, 0.25], ["Ti", "4a", 0, 0, 0], ["Ge", "4b", 0.5, 0.5, 0.5]]}}, "notes_on_the_results": {"notes": ["Relaxed Ru₂TiGe: space group Fm-3m, 4 atoms in the primitive cell, 13.61 Å³ per atom, 9.84 g/cm³", "Neighbours: Ru has 4 Ge at 2.61 Å, 4 Ti at 2.61 Å and 6 Ru at 3.01 Å. Ti has 8 Ru at 2.61 Å and 6 Ge at 3.01 Å. Ge has 8 Ru at 2.61 Å and 6 Ti at 3.01 Å.", "Formation energy: −0.855 eV per atom, from hcp Ru (space group P6_3/mmc), ω-Ti (space group P6/mmm, ferrimagnetic in SCAN, unlike the real metal; SCAN puts this form 27 meV per atom lower than hcp Ti) and Ge (space group Fd-3m).", "Magnetism: no moments survive from a start with parallel spins.", "Band gap (SCAN): 0.16 eV, indirect, from Γ to X. The least direct gap is 0.53 eV, at Γ."]}, "run_times": {"this_calculation": ["VASP, SCAN single point, 3 runs (4 atoms): from 1.8 min (8×8×8 k-mesh) to 2.2 min (7×7×7 k-mesh) on 4 vCPUs (Intel Xeon), summing to 5.9 min.", "The learned potential PET-OMat, finite-difference Hessian to precondition DFT's relaxation (4 atoms): 12 s on 4 vCPUs (AMD EPYC).", "VASP, SCAN relaxation (4 atoms, 6×6×6 k-mesh, 3 steps): 3.8 min on 4 vCPUs (Intel Xeon).", "VASP, SCAN single point with band energies (4 atoms, 7×7×7 k-mesh, bands at 90 k-points): 4.7 min on 4 vCPUs (Intel Xeon).", "Together these used 59 vCPU-minutes."]}}